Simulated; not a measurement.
{"formula": "MgCd3Te4", "space_group": "Amm2", "property": "surface energy and band edges", "of": {"face": "(1 0 0)", "terminations": ["Cd2Te2, with MgCdTe2 at 2.30 Å beneath it as cut", "MgCdTe2, with Cd2Te2 at 2.30 Å beneath it as cut"]}, "method": {"name": "r²SCAN+rVV10 on a slab, with HSE06 for the band edges that are marked so", "program": "dft", "known_error": "In our tests on ten faces, ionisation energies were on average 0.4 eV off in HSE06 and 0.8 in r²SCAN, and up to 1.1 and 1.7 too low (MgO), and seven faces' affinities 0.3 and 0.4 eV off on average, and up to 0.9 and 1.2; the surface energy is untested."}, "notes": ["The cut breaks 5.0 Cd–Te (2.82 Å) and 1.7 Mg–Te (2.79 Å) bonds per nm², for the two new faces together.", "The slab's two sides differ, so its energy and stress are their means, and any pair of numbers is in the order of the terminations.", "The slab is bare and stoichiometric. A learned potential (PET-OMat) chose its cut and starting positions, from which r²SCAN+rVV10 relaxed it, with its middle held. A reconstruction may have been missed.", "The remaining notes are on the crystal's structure and ground state.", "The gap in r²SCAN+rVV10 is typically 20 to 30% too narrow, by our tests.", "With spin–orbit coupling a gap in r²SCAN+rVV10 is usually too narrow, so it needn't be nearer the real one than the gap without."], "values": {"mean_surface_energy_J_per_m2": 0.4, "ionisation_energy_eV": [5.7, 5.61], "electron_affinity_eV": [4.17, 4.08], "ionisation_energy_hse06_eV": [5.92, 5.84], "electron_affinity_hse06_eV": [4.01, 3.93], "mean_tensile_surface_stress_averaged_over_directions_N_per_m": 0.2, "outer_atoms_move_out_from_slab_middle_A": [{"Cd": -0.6, "Te": 0.21}, {"Mg": -0.55, "Cd": -0.57, "Te": 0.23}]}, "structure": {"cell": {"a": 4.596, "b": 9.184, "c": 12.992}, "sites": [["Mg", "2a", 0, 0, 0], ["Cd", "2a", 0, 0, 0.498], ["Cd", "4e", 0.5, 0.2488, 0.249], ["Te", "2b", 0.5, 0, 0.1212], ["Te", "2b", 0.5, 0, 0.6239], ["Te", "4d", 0, 0.247, 0.8752]], "relaxed_in": "r²SCAN+rVV10", "starting_structure": "a calculated one, made by putting other elements into a structure from the Materials Project or the Crystallography Open Database and relaxing it with the learned potential PET-OMat", "slab": {"atoms": 40, "thickness_A": 23.0, "surface_cell": {"a": 7.96, "b": 7.96, "gamma": 109.5}}}, "ground_state": {"method": "r²SCAN+rVV10", "program": "dft", "energy_above_hull_meV_per_atom": 2, "magnetic_order": "none"}, "notes_on_the_results": {"notes": ["The values leave out spin–orbit coupling, which takes the crystal's gap from 1.53 to 1.28 eV, and can move both band edges."]}, "run_times": {"this_property": ["The learned potential PET-OMat, first guess at the structure, which DFT may not use (8 atoms): 8 s on 4 vCPUs (Intel Xeon).", "The learned potential PET-OMat, screening and relaxations of candidate slabs, 3 runs (at most 128 atoms): from 24 s (1 face) to 2.2 min (13 faces) on 16 vCPUs, summing to 3.2 min.", "r²SCAN+rVV10 single point, 12 runs (cell with vacuum): from 18 s (32 atoms, 9 k-points) to 48 s (40 atoms, 10 k-points) on 16 vCPUs (AMD EPYC), summing to 6.7 min.", "r²SCAN+rVV10 single point, 10 runs: from 11 s (8 atoms, 60 k-points) to 2.6 min (24 atoms, 10 k-points, cell with vacuum) on 4 vCPUs, summing to 7.9 min.", "r²SCAN+rVV10 relaxation in a fixed cell, 9 runs (cell with vacuum): from 22 s (24 atoms, 8 k-points, 4 steps) to 80 s (40 atoms, 8 k-points, 5 steps) on 16 vCPUs (AMD EPYC), summing to 7.8 min.", "r²SCAN+rVV10 relaxation in a fixed cell (24 atoms, 8 k-points, cell with vacuum, 6 steps): 2.6 min on 4 vCPUs (Intel Xeon 6975P-C).", "r²SCAN+rVV10 single point with band energies, 5 runs (cell with vacuum): from 56 s (48 atoms, 9 k-points, bands at 12 k-points) to 98 s (40 atoms, 10 k-points, bands at 18 k-points) on 16 vCPUs (AMD EPYC), summing to 6.3 min.", "r²SCAN+rVV10 single point with band energies (8 atoms, 45 k-points, bands at 1 k-point): 10 s on 4 vCPUs (AMD EPYC).", "HSE06 single point with band energies (8 atoms, 45 k-points, bands at 1 k-point): 20 s on 16 vCPUs (AMD EPYC).", "HSE06 single point, 5 runs (cell with vacuum): from 4.7 min (24 atoms, 3 k-points) to 34 min (32 atoms, 4 k-points) on 16 vCPUs (AMD EPYC), summing to 82 min.", "Together these used 29 vCPU-hours.", "These runs were for 5 cuts of its faces together."]}}